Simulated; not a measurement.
{"formula": "KPbCrCl6", "space_group": "P312", "property": "effective masses", "method": {"name": "r²SCAN+U+rVV10 without spin–orbit coupling or phonons, as the bare bands' conductivity masses, averaged over each edge's carriers at 300 K", "program": "The DFT code and BoltzTraP2 26.3.1"}, "notes": ["A carrier's mass is the harmonic mean over directions.", "The distance to the next band is the least at one k-point, among the states within 0.1 eV of the edge.", "The masses are averaged over magnetic domains.", "Spin–orbit coupling on its heavy atoms can change the masses markedly.", "The moments are held in their order, which a real crystal may have lost at 300 K. Another order, even of nearly the same energy, can halve or double a heavy mass.", "These masses can depend strongly on the U, and with the same U two codes differed by a quarter in one of our tests. Real carriers in such a crystal may hop as small polarons, which are left out.", "The remaining notes are on the crystal's structure and ground state.", "In our tests on five chlorides and bromides, the gap in r²SCAN with a U was up to 1.5 eV too narrow.", "r²SCAN+U+rVV10 can choose the wrong magnetic order, or give one to a crystal that really has none."], "caution": "Some of these results are doubtful; see the notes after them.", "values": {"electron_mass_mₑ": 10, "electron_masses_by_direction_mₑ": {"in the ab plane": 12, "along c": 7.9}, "electron_density_of_states_mass_mₑ": 11, "effective_density_of_conduction_states_at_300_K_per_cm3": 9.7e+20, "distance_to_the_next_conduction_band_of_its_spin_eV": 0.02, "hole_mass_mₑ": 16, "hole_masses_by_direction_mₑ": {"in the ab plane": 18, "along c": 14}, "hole_density_of_states_mass_mₑ": 15, "effective_density_of_valence_states_at_300_K_per_cm3": 1.5e+21, "distance_to_the_next_valence_band_of_its_spin_eV": 0.06}, "structure": {"cell": {"a": 6.927, "c": 6.296}, "sites": [["K", "1a", 0, 0, 0], ["Pb", "1d", "1/3", "2/3", 0.5], ["Cr", "1f", "2/3", "1/3", 0.5], ["Cl", "6l", 0.3922, 0.0551, 0.7215]], "relaxed_in": "r²SCAN+U+rVV10 (U = 1 eV on Cr)", "starting_structure": "a calculated one from the Alexandria database"}, "ground_state": {"method": "r²SCAN+U+rVV10", "program": "dft", "energy_above_hull_meV_per_atom": 58, "magnetic_order": "antiferromagnetic"}, "notes_on_the_results": {"notes": ["The magnetic cell is twice as large as the crystal's primitive cell. That folds the bands, so the next band can be the same one, brought from another wavevector."], "on_the_method": {"known_error": "We have no test on magnets or on bands as narrow as its electrons' and holes', whose masses depend strongly on the functional and the U, and whose real carriers often hop as small polarons."}}, "run_times": {"this_property": ["r²SCAN+U+rVV10 single point with band energies, 5 runs (18 atoms, 96 k-points, spin-polarised): from 55 s (bands at 1 k-point) to 6.3 min (bands at 320 k-points) on 16 vCPUs (Intel Xeon), summing to 16 min.", "BoltzTraP2, band interpolation and Boltzmann transport (18 atoms, 8 bands, 218 irreducible k-points): 3 s on 4 vCPUs (Intel Xeon).", "Together these used 4.4 vCPU-hours."]}}